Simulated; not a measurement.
{"stack_from_the_bottom_up": "NiAl(110) | 4 atomic planes of Mo(110) | NiAl(110)", "subject": "The electrical resistance and the adhesion of a thin crystalline layer between two conductors, as at the floor of a via in a chip's wiring.", "series": ["Conductors on both sides of 4 atomic planes of Mo(110) (what changes is the conductor, and with it the match of the lattices)", "Liners between two crystals of NiAl(110) (what changes is the liner, which is one sheet, a film of about 1 nm, or a few such films)"], "method": {"structure": "Plane-wave PAW r²SCAN in our DFT code, at 0 K, with a smooth cutoff centred on 480 eV and no spin–orbit coupling. The slab has 104 atoms and 44 Å², with vacuum beyond it and a dipole correction. Its crystals share one plane lattice, at which each bulk was relaxed along the normal. Each lead's outer planes keep that bulk's spacing, and the upper ones move as one block. The rest was relaxed with 18 k-points in the plane and 0.2 eV of Gaussian smearing, without spin.", "search": "The learned potentials PET-MAD-XS and PET-MAD proposed forms, in 360 relaxations and short anneals. Those varied each crystal's translation and twin, and the number of each lead's atoms at its face (by whole formula units), which come from or go to its bulk. 2 of 2 independent searches ended within 0.01 J/m² of PET-MAD's lowest. r²SCAN relaxed 3 forms, and the lowest that kept both leads' crystals whole is given. The faces, their terminations and orientation, and the repeat were chosen, and not searched. The interfaces were kept sharp, so mixing and reaction weren't tried.", "resistance": "Landauer transmission at zero bias between two semi-infinite perfect crystals, from plane-wave PAW DFT in our DFT code, in r²SCAN, PBEsol and LAK (the meta-GGA of Lebeda, Aschebrock and Kümmel), all on one structure. The junction's potential comes from a slab of 184 atoms, with about 15 Å or more of each crystal, k-points that span 38 Å or more, a Gaussian smearing of 0.1 eV and no search for lower electronic states. Each crystal's potential comes from a bulk run of its own. The plane waves fade out smoothly around 480 eV in r²SCAN, 360 eV in PBEsol and 570 eV in LAK. The conductance per area, G, is averaged over the electrons' energies at 300 K, with the atoms at rest, and is summed over 110 inequivalent k-points in r²SCAN, on a fixed mesh of 18×12. With G₁ and G₂ the perfect crystals' ballistic conductances, the specific resistance is 1/G − (1/G₁ + 1/G₂)/2, a formula that takes the arriving electrons' directions to be randomised. 1 fΩ m² is 10⁻¹⁵ Ω m².", "adhesion": "The work of adhesion parts two materials. A bare lead is left with a perfect, pure face, for which any atoms come from or go to its bulk, and a film stays on its other side. The stack has the same layers from both ends, so only its upper side was parted. Each half keeps the stack's plane lattice, and was shaken and relaxed by r²SCAN, with no search for reconstructions. The energies are single points with 40 k-points and 0.15 eV of smearing, extrapolated to none, each with a search for lower electronic states, which tries other magnetic orders in r²SCAN only. PBEsol and RPBE use r²SCAN's structures, scaled evenly to their own mean volume of the two leads."}, "checks_and_errors": {"resistance": "This method missed its lab check. On sharp joins of 27 pairs of elemental metals, the main method differed from the resistances measured in cold, mostly sputtered multilayers by a factor of 1.8 on average, with 16 too high, and several off by over threefold. A magnet counted by a quarter of the sum of its two spins' resistances. Without the 4 pairs that mix most in those samples the mean factor was 1.6. Where two pairs' measurements differ by over 75%, it ordered them rightly 83% of the time. Through a layer of h-BN it was many orders of magnitude under the one measurement, whose transferred sheet may not have been in clean contact. We found no usable measurement for a conducting liner, a residue or a compound's join. As a second code, SIESTA with TBtrans repeated 88 of our smaller junctions in PBEsol, on the same structures and by the same formula. Of those, 53 had a liner or residue, and 81 were drawn at random. It gave no result on 2 more. It hadn't finished 2 more. Our DFT code's whole resistance differed from SIESTA's by a median 1.9%, and by at most 17%.", "adhesion": "Works of adhesion missed our lab check, on 12 similar pairs, nearly all with Cu. Clean cells at 0 K differed from the measurements, most of which were made hot, by 99% of their size on average (10 too high).", "our_tests_of_these_stacks": "In 12 stacks, longer leads with refined k-points moved the resistance by under 4%, but by 9% through graphene. In eight, denser k-points moved the work by under 1%. Relaxing 4 Å more of each lead moved the work by up to 3%, and the resistance by up to 4% in six joins and by 5, 9 and 21% through three crystalline films. In 11 such stacks drawn at random, a search of twice the effort from another seed found a form over 0.01 J/m² lower once, by 0.08 J/m². The match matters more: Mo(001) | TiN(001) | Mo(001) had about three times the resistance and twice the adhesion with Mo[100] along TiN[110], atom for atom, as with their cube axes aligned, at 8:9 cells. ", "limits": "The film has no vacancies or grain boundaries, and its atoms are at rest, so it lacks a real film's own resistivity, and its resistance needn't rise with its thickness. A real liner is often amorphous, off its formula or oxidised. A small repeat has no widely spaced misfit dislocations, and fixes the crystals' orientation and strain."}, "layers_in_r²SCAN": {"lower NiAl": {"crystal": "CsCl type", "surface_cells": 4, "principal_strains_in_the_plane_percent": [-2.4, -2.4], "strain_along_the_normal_percent": 1.5}, "Mo": {"crystal": "bcc", "surface_cells": 6, "principal_strains_in_the_plane_percent": [2.5, 2.5], "height_from_its_lowest_atom_to_its_highest_A": 6.51, "mean_and_largest_distance_of_an_atom_from_its_crystal's_site_A": [0.03, 0.07], "least_angle_between_its_closest_rows_and_those_of_the_crystal_below_deg": 16}, "upper NiAl": {"crystal": "CsCl type", "surface_cells": 4, "principal_strains_in_the_plane_percent": [-2.4, -2.4], "strain_along_the_normal_percent": 1.5, "least_angle_between_its_closest_rows_and_those_of_the_crystal_below_deg": 16}, "atoms_added_to_the_lower_and_the_upper_lead's_perfect_face": [0, 0]}, "resistance": {"by_method": {"r²SCAN": {"specific_resistance_fOhm_m2": 1.85, "conductance_per_fOhm_m2": 0.3573, "perfect_crystal's_ballistic_conductance_per_fOhm_m2": 1.05, "percent_of_channels_reflected": 66.1, "change_in_the_resistance_on_every_other_k_point_percent": -0.9}, "PBEsol": {"specific_resistance_fOhm_m2": 1.73, "conductance_per_fOhm_m2": 0.3745, "perfect_crystal's_ballistic_conductance_per_fOhm_m2": 1.06, "percent_of_channels_reflected": 64.6, "change_in_the_resistance_on_every_other_k_point_percent": -1.0}, "LAK": {"specific_resistance_fOhm_m2": 1.97, "conductance_per_fOhm_m2": 0.3426, "perfect_crystal's_ballistic_conductance_per_fOhm_m2": 1.05, "percent_of_channels_reflected": 67.4, "change_in_the_resistance_on_every_other_k_point_percent": -1.2}}, "range_across_methods_as_percent_of_their_mean": 13.1, "what_it_adds_to_a_via_of_10_by_10_nm_in_r²SCAN_ohm": 18.5}, "adhesion": {"Mo | upper NiAl": {"work_of_adhesion_J_m2": {"r²SCAN": 3.75, "PBEsol": 3.92, "RPBE": 3.15}, "work_functions_of_the_parted_faces_in_r²SCAN_eV": {"lower half": 4.43, "upper half": 4.8}}}, "with_copper_for_comparison": {"Cu(111) | 4 atomic planes of Mo(110) | Cu(111)": {"specific_resistance_fOhm_m2": {"r²SCAN": 1.44, "PBEsol": 1.34, "LAK": 1.55}, "work_of_adhesion_J_m2": {"r²SCAN": 3.59, "PBEsol": 3.83, "RPBE": 2.86}}}, "bonds_and_charges_in_r²SCAN": {"lower NiAl | Mo": {"spacing_of_the_two_first_layers_A": 2.29, "their_ranges_of_heights_A": [0.03, 0.01], "pairs_of_the_two_materials": {"Al-Mo": {"shortest_A": 2.69, "within_3.19_A": {"per_nm2": 18.1, "mean_A": 2.69}}, "Ni-Mo": {"shortest_A": 2.59, "within_3.3_A": {"per_nm2": 27.1, "mean_A": 2.85}}}, "atoms_at_the_interface": {"lower NiAl": {"Al": {"atoms": 4}, "Ni": {"atoms": 4}}, "Mo": {"Mo": {"atoms": 6}}}}, "Mo | upper NiAl": {"spacing_of_the_two_first_layers_A": 2.29, "their_ranges_of_heights_A": [0.01, 0.03], "pairs_of_the_two_materials": {"Mo-Al": {"shortest_A": 2.69, "within_3.19_A": {"per_nm2": 18.1, "mean_A": 2.69}}, "Mo-Ni": {"shortest_A": 2.59, "within_3.3_A": {"per_nm2": 27.1, "mean_A": 2.85}}}, "atoms_at_the_interface": {"Mo": {"Mo": {"atoms": 6}}, "upper NiAl": {"Ni": {"atoms": 4}, "Al": {"atoms": 4}}}}, "the leads' deeper relaxed planes": {"lower NiAl": {"Al": {"atoms": 8}, "Ni": {"atoms": 8}}, "upper NiAl": {"Ni": {"atoms": 8}, "Al": {"atoms": 8}}}}, "structure": {"about": "The relaxed slab. Its first 16 atoms and its next 16 are perfect crystal, which the lower and the upper lead continue.", "cell_A": [[5.5924, 0.0, 0.0], [0.0, 7.9089, 0.0], [0.0, 0.0, 41.0]], "atoms_A": [["Al", 1.398, 1.977, 8.555], ["Al", 1.398, 5.932, 8.555], ["Al", 4.194, 1.977, 8.555], ["Al", 4.194, 5.932, 8.555], ["Ni", 0.0, 0.0, 8.555], ["Ni", 0.0, 3.954, 8.555], ["Ni", 2.796, 0.0, 8.555], ["Ni", 2.796, 3.954, 8.555], ["Al", 1.398, 0.0, 6.5], ["Al", 1.398, 3.954, 6.5], ["Al", 4.194, 0.0, 6.5], ["Al", 4.194, 3.954, 6.5], ["Ni", 0.0, 5.932, 6.5], ["Ni", 0.0, 1.977, 6.5], ["Ni", 2.796, 5.932, 6.5], ["Ni", 2.796, 1.977, 6.5], ["Ni", 0.004, -0.004, 31.964], ["Ni", 0.004, 3.951, 31.964], ["Ni", 2.8, -0.004, 31.964], ["Ni", 2.8, 3.951, 31.964], ["Al", 4.198, 5.928, 31.964], ["Al", 4.198, 1.973, 31.964], ["Al", 1.402, 5.928, 31.964], ["Al", 1.402, 1.973, 31.964], ["Ni", 0.004, 5.928, 34.019], ["Ni", 0.004, 1.973, 34.019], ["Ni", 2.8, 5.928, 34.019], ["Ni", 2.8, 1.973, 34.019], ["Al", 4.198, 3.951, 34.019], ["Al", 4.198, -0.004, 34.019], ["Al", 1.402, 3.951, 34.019], ["Al", 1.402, -0.004, 34.019], ["Al", 1.399, 0.0, 14.702], ["Al", 1.397, 3.954, 14.715], ["Al", 4.195, 0.0, 14.702], ["Al", 4.193, 3.954, 14.715], ["Ni", 0.046, 5.962, 14.73], ["Ni", 5.546, 1.947, 14.73], ["Ni", 2.843, 5.962, 14.73], ["Ni", 2.75, 1.947, 14.73], ["Al", 1.411, 5.929, 12.667], ["Al", 1.385, 1.98, 12.667], ["Al", 4.208, 5.929, 12.667], ["Al", 4.181, 1.98, 12.667], ["Ni", 0.0, 3.954, 12.672], ["Ni", 0.0, 0.0, 12.653], ["Ni", 2.796, 3.954, 12.672], ["Ni", 2.796, 0.0, 12.653], ["Al", 1.398, 3.954, 10.613], ["Al", 1.398, 0.0, 10.604], ["Al", 4.194, 3.954, 10.613], ["Al", 4.194, 0.0, 10.604], ["Ni", -0.002, 1.972, 10.601], ["Ni", 0.002, 5.937, 10.601], ["Ni", 2.794, 1.972, 10.601], ["Ni", 2.798, 5.937, 10.601], ["Mo", 0.994, 2.6, 17.012], ["Mo", 3.79, 2.6, 17.012], ["Mo", 0.002, -0.003, 17.004], ["Mo", 2.798, -0.003, 17.004], ["Mo", 4.604, 5.302, 17.013], ["Mo", 1.808, 5.302, 17.013], ["Mo", 0.003, 3.951, 19.173], ["Mo", 2.799, 3.951, 19.173], ["Mo", 4.663, 1.322, 19.17], ["Mo", 1.867, 1.322, 19.17], ["Mo", 3.731, 6.58, 19.17], ["Mo", 0.935, 6.58, 19.17], ["Mo", 4.663, 5.276, 21.349], ["Mo", 1.867, 5.276, 21.349], ["Mo", 3.731, 2.626, 21.349], ["Mo", 0.935, 2.626, 21.349], ["Mo", 2.799, -0.003, 21.346], ["Mo", 0.003, -0.003, 21.346], ["Mo", 3.79, 6.555, 23.507], ["Mo", 0.994, 6.555, 23.507], ["Mo", 2.799, 3.951, 23.515], ["Mo", 0.003, 3.951, 23.515], ["Mo", 1.808, 1.348, 23.507], ["Mo", 4.604, 1.348, 23.507], ["Ni", 5.55, 5.898, 25.789], ["Ni", 0.05, 2.004, 25.789], ["Ni", 2.753, 5.898, 25.789], ["Ni", 2.846, 2.004, 25.789], ["Al", 4.198, 3.951, 25.817], ["Al", 4.198, -0.004, 25.804], ["Al", 1.402, 3.95, 25.817], ["Al", 1.402, -0.004, 25.804], ["Ni", 0.004, 3.951, 27.866], ["Ni", 0.004, -0.004, 27.848], ["Ni", 2.8, 3.951, 27.866], ["Ni", 2.8, -0.004, 27.848], ["Al", 4.211, 1.971, 27.853], ["Al", 4.185, 5.93, 27.853], ["Al", 1.415, 1.971, 27.853], ["Al", 1.389, 5.93, 27.853], ["Ni", 0.006, 1.979, 29.919], ["Ni", 0.002, 5.922, 29.919], ["Ni", 2.802, 1.979, 29.919], ["Ni", 2.798, 5.922, 29.919], ["Al", 4.198, -0.004, 29.906], ["Al", 4.198, 3.951, 29.916], ["Al", 1.402, -0.004, 29.906], ["Al", 1.402, 3.951, 29.916]]}, "run_times": ["r²SCAN relaxation of a bulk crystal, in our DFT code, 2 runs (1 to 2 atoms): 5 to 6 s each on 8 vCPUs (AMD EPYC).", "r²SCAN relaxation of the bulk crystals on their common plane lattice, in our DFT code (2 atoms): 47 s on 16 vCPUs (Intel Xeon 6975P-C).", "search for the stack's forms with the learned potentials PET-MAD-XS and PET-MAD, 2 runs (104 atoms): 473 to 530 s each on 16 vCPUs (AMD EPYC).", "r²SCAN relaxation of the stack, in our DFT code, 3 runs (104 atoms): 660 to 914 s each on 16 vCPUs (AMD EPYC, Intel Xeon, Intel Xeon 6975P-C).", "r²SCAN single point, in our DFT code, 3 runs (40 to 104 atoms): 1,119 to 4,013 s each on 16 vCPUs (AMD EPYC 9755, Intel Xeon).", "r²SCAN relaxation of one of the parted halves, in our DFT code, 2 runs (40 to 64 atoms): 56 to 122 s each on 16 vCPUs (AMD EPYC, Intel Xeon).", "PBEsol relaxation of a bulk crystal, in our DFT code (2 atoms): 8 s on 8 vCPUs (AMD EPYC).", "PBEsol single point, in our DFT code, 3 runs (40 to 104 atoms): 370 to 1,098 s each on 16 vCPUs (AMD EPYC, Intel Xeon).", "RPBE relaxation of a bulk crystal, in our DFT code (2 atoms): 11 s on 8 vCPUs (AMD EPYC).", "RPBE single point, in our DFT code, 3 runs (40 to 104 atoms): 214 to 1,445 s each on 16 vCPUs (Intel Xeon).", "r²SCAN transmission in our DFT code (184 atoms): 62 s on one H100.", "PBEsol transmission in our DFT code (184 atoms): 53 s on one H100.", "LAK transmission in our DFT code (184 atoms): 103 s on one H100."]}